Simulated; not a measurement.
{"formula": "Cd0.75Cr0.25Se", "space_group": "P6_3mc", "property": "random alloy", "of": {"alloy": "Cd1-xCrxSe", "x": 0.25}, "method": {"name": "r²SCAN+rVV10 on a special quasirandom cell of 64 atoms, at 0 K and without the entropy of mixing", "program": "The DFT code, and icet 4.0 for the arrangement", "known_error": "We have no test on such alloys, and in our tests on eight alloys of two metals, the mixing energy missed the measured or fitted one by 17 meV per atom on average, and by 48 in Cu–Au."}, "notes": ["The cell's spins were started in the ferromagnetic order that was found for CrSe. No other start was tried, so a lower state may exist, and a real alloy's spins may be disordered. The mixing energy is taken from each end member's own lowest state, which for CdSe has no moments.", "In our tests on metals, r²SCAN made strong magnets' moments 14% too large on average, and gave moments to many that have no magnetic order, which can also shift a mixing energy.", "Without a U, r²SCAN's gap in a compound with moments on an open d shell can be several times too narrow, or missing.", "The distances are means over each shared site's 4 nearest atoms.", "The formation energy is relative to hcp Cd, antiferromagnetic bcc Cr and trigonal Se."], "structure": {"cell": {"a": 4.238, "c": 6.979}, "sites": [[{"Cd": 0.75, "Cr": 0.25}, "2b", "1/3", "2/3", 0], ["Se", "2b", "1/3", "2/3", 0.3729]], "relaxed_in": "r²SCAN+rVV10", "starting_structure": "one between the relaxed CdSe and CrSe, both begun in the structure of CdSe, which is a measured one from the Crystallography Open Database"}, "values": {"mixing_energy_meV_per_atom": 32.8, "interaction_parameter_eV_per_shared_site": 0.35, "formation_energy_eV_per_atom": -0.633, "net_spin_moment_μB_per_atom": 0.5, "mean_sizes_of_spin_moments_in_atomic_spheres_μB": {"Cr": 3.46}, "density_g_per_cm3": 5.4, "volume_Å3_per_atom": 27.12, "volume_above_vegards_law_percent": -0.4, "mean_nearest_neighbour_distances_Å": {"Cd–Se": 2.64, "Cr–Se": 2.51}}, "ground_state": {"method": "r²SCAN+rVV10", "program": "dft", "energy_above_hull_meV_per_atom": 93}, "notes_on_the_results": {"notes": ["The cell has no gap in r²SCAN+rVV10, so HSE06 wasn't run.", "Among measured and predicted phases the hull is of CdSe (P6_3mc), CdCr2Se4 (Fd-3m) and Cr, and lies 60 meV per atom below the end members in this structure, from which the mixing energy is taken.", "The mixing energy takes the end members on the cell's own k-points, and would be 32.9 meV per atom with them on their usual meshes. In our tests on small cells of metals, the k-points left errors of up to 4 meV per atom in the mixing energy.", "The structure is the supercell's average, in CdSe's symmetry, and the atoms lie up to 0.42 Å from its sites. A learned potential took the relaxation's first steps, and DFT finished it."]}, "run_times": {"this_property": ["r²SCAN+rVV10 single point, 2 runs (4 atoms): 6 s (486 k-points) and 10 s (108 k-points, spin-polarised) on 4 vCPUs (AMD EPYC).", "r²SCAN+rVV10 relaxation (4 atoms, 108 k-points, 5 steps): 6 s on 4 vCPUs (AMD EPYC 9R45).", "r²SCAN+rVV10 single point with band energies, 2 runs (4 atoms, 108 k-points): 7 s (bands at 3 k-points) and 12 s (bands at 64 k-points) on 4 vCPUs (Intel Xeon).", "The learned potential PET-OMat, first guess at the structure, which DFT may not use (4 atoms): 9 s on 4 vCPUs (AMD EPYC).", "r²SCAN+rVV10 single point, 10 runs: from 13 s (4 atoms, 486 k-points, spin-polarised, light settings) to 68 s (4 atoms, 1,024 k-points, spin-polarised) on 4 vCPUs (Intel Xeon), summing to 4.2 min.", "r²SCAN+rVV10 single point, 6 runs (spin-polarised): from 5 s (8 atoms, 300 k-points, light settings) to 5.1 min (64 atoms, 4×4×4 k-mesh) on 16 vCPUs, summing to 6.3 min.", "r²SCAN+rVV10 relaxation, 6 runs (spin-polarised): from 5 s (4 atoms, 486 k-points, 5 steps) to 26 min (64 atoms, 3×3×3 k-mesh, 7 steps) on 16 vCPUs, summing to 28 min.", "r²SCAN+rVV10 single point with band energies, 6 runs (spin-polarised): from 10 s (4 atoms, 2,890 k-points, bands at 218 k-points) to 59 min (64 atoms, 4×4×4 k-mesh, bands at 120 k-points) on 16 vCPUs, summing to 1.9 h.", "The learned potential PET-OMat, relaxations of the shaken end members, with the choice of their supercell (64 atoms): 26 s on 4 vCPUs (AMD EPYC).", "icet and the learned potential PET-OMat, search for a special quasirandom structure, and its relaxation to start DFT from (64 atoms): 25 s on 4 vCPUs (Intel Xeon).", "Together these used 39 vCPU-hours.", "Its runs, timed or not, include those on its pure end members."]}}